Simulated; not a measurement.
{"material": "amorphous Si₇₅Zr₂₅ oxynitride with 59% N", "nominal_atomic_percent": {"N": 35.81, "O": 24.89, "Si": 29.48, "Zr": 9.83}, "how_its_cells_were_made": "The learned potential PET-MAD-S 1.6 cooled 6 melts of about 100 atoms (starting temperature 3700 to 4300 K) at 82 to 95 K/ps, with its pressure corrected to DFT's, to 45% of their starting temperature, and then to 300 K in a few ps. VASP, in r²SCAN+rVV10 without spin, then relaxed each glass's atoms and volume at 0 K. Springs kept the hot anions from pairing. So fast a quench leaves more disorder than a real glass has, and the composition may really crystallise or unmix.", "cells": 6, "density": {"method": "The volume that VASP's r²SCAN+rVV10 gave after the learned potential's quench.", "known_error": "It was 4% from the measured density (root mean square) in 45 oxide glasses and dense films.", "g_per_cm3": 3.52}, "thermal_conductivity": {"method": "Calculated by the harmonic theory of Allen and Feldman, in r²SCAN+rVV10 without spin, by our plane-wave PAW DFT code. That relaxed each cell's atoms again at its volume, to 0.003 eV/Å, and found its force constants by perturbation theory, at 500 eV and Γ. They were interpolated to 4×4×4 wavevectors, with the long-ranged forces of the Born charges. A mode's diffusivity sums its couplings to the others by the heat flux, and we gave that sum's delta function a Gaussian's standard deviation of 1.5 to 1.6 meV, which is four spacings of the lower half of the modes. The modes have Bose–Einstein statistics, and the structure is frozen at every temperature. Anharmonicity, the long free paths of sound waves, any electrons' heat and a film's interfaces are left out.", "known_error": "It usually reads low, and it failed its check on films. For about 55 bulk oxide glasses at room temperature, it gave a median 0.8 of the measured value, and 0.65 to 1.1 for eight in ten. About a quarter of those were measured as diffusivities, which we multiplied by our own heat capacities. For 19 oxide and nitride films the median was 0.8 too, but that range was 0.5 to 1.6, and it predicted the changes between one laboratory's films no better than assuming none. In–Zn and In–Ga–Zn oxides read 0.45 to 0.75, and no oxide of Hf or Zr could be checked. Other temperatures are nearly unchecked, and the cold values can be much lower still, as Si₃N₄'s was at 100 K.", "numerical_tests": "In tests on three to fourteen oxide cells each, other k-points, a higher cutoff or HSE06 moved the value at 300 K by under 2%. Twice the atoms moved Al₂O₃'s by 2%, and SiO₂'s by −1 ± 8%. VASP's force constants, with our own sum, agreed within 3% in two cells.", "at_300_k_w_per_m_k": 0.963, "its_standard_error_over_the_cells": 0.01, "by_cell_at_300_k_w_per_m_k": {"1": 0.93, "2": 0.938, "3": 1.01, "4": 0.937, "5": 0.996, "6": 0.969}, "thermal_diffusivity_at_300_k_mm2_per_s": 0.471, "by_temperature_w_per_m_k": {"100 K": 0.412, "150 K": 0.614, "200 K": 0.764, "250 K": 0.877, "300 K": 0.963, "400 K": 1.08, "500 K": 1.15, "600 K": 1.2}}, "minimum_thermal_conductivity": {"method": "Cahill and Pohl's formula, for comparison, with the speeds of sound from Voigt's averages of VASP's r²SCAN+rVV10 elastic constants. For those a learned potential proposed how the ions follow a strain.", "known_error": "For about 75 oxides and nitrides, the value at 300 K was a median 1.0 times the measured one, and 0.7 to 1.6 for eight in ten. Such cells' Young's moduli average about a fifth under the measured ones, so the speeds are probably a tenth low.", "longitudinal_and_transverse_speeds_km_per_s": [7.41, 4.09], "at_300_k_w_per_m_k": 1.3, "at_high_temperature_w_per_m_k": 1.6}, "thermodynamics": {"method": "Our harmonic sums over the same r²SCAN+rVV10 modes of our DFT code, at constant volume.", "known_error": "They weren't checked against measurements. They leave out anharmonicity, expansion, the glass transition and the configurational entropy.", "heat_capacity_j_per_g_k": {"100 K": 0.184, "150 K": 0.307, "200 K": 0.414, "250 K": 0.505, "300 K": 0.58, "400 K": 0.69, "500 K": 0.762, "600 K": 0.81}, "vibrational_entropy_at_300_k_j_per_k_and_mole_of_atoms": 13.3, "zero_point_energy_mev_per_atom": 99.1}, "vibrations": {"method": "Our sums over the same harmonic r²SCAN+rVV10 modes and Allen–Feldman diffusivities of our DFT code, with the cells pooled. A participation ratio is 1 where all atoms share a mode's energy equally.", "known_error": "They weren't checked against measurements. In four cells of various glasses, VASP's wavenumbers agreed within about 5 cm⁻¹ (root mean square). So small a cell describes the lowest band poorly, and overstates a localised mode's participation ratio.", "columns": ["per cent of the modes", "their mean diffusivity in mm²/s", "per cent of the conductivity at 300 K", "their mean participation ratio at Γ", "per cent of the infrared intensity at Γ, by the Born charges of every cell"], "by_wavenumber_per_cm": {"0 to 100": [3.5, 0.976, 11.8, 0.17, 0.4], "100 to 200": [11.7, 0.636, 24.8, 0.31, 1.8], "200 to 300": [13.0, 0.526, 21.2, 0.43, 3.2], "300 to 400": [12.8, 0.46, 16.3, 0.46, 4.7], "400 to 500": [11.5, 0.392, 10.9, 0.43, 9.1], "500 to 600": [9.0, 0.322, 5.9, 0.37, 8.6], "600 to 700": [7.7, 0.265, 3.4, 0.31, 8.5], "700 to 800": [7.4, 0.227, 2.2, 0.25, 12.8], "800 to 900": [6.6, 0.189, 1.3, 0.2, 15.8], "900 to 1000": [6.9, 0.211, 1.1, 0.18, 18.3], "1000 to 1100": [6.1, 0.246, 0.9, 0.16, 11.3], "1100 to 1200": [3.2, 0.197, 0.3, 0.09, 4.5], "1200 to 1300": [0.5, 0.033, 0.0, 0.02, 0.8], "1300 to 1400": [0.1, 0.058, 0.0, 0.02, 0.3]}}, "dielectric_response": {"method": "Perturbation theory in r²SCAN+rVV10 by our DFT code, on a shifted 2×2×2 mesh, with the ions' part from the harmonic modes at Γ. One soft mode can dominate that part in a cell, so these are medians over every cell.", "known_error": "These weren't themselves checked against measurements. In 356 oxide cells both constants were a median 2% above those of a method in VASP, whose static constant erred by about 25% against measured oxides. That one was 1.6 to 1.8 times too high for five of nine films with much La or Zr, and only 0.4 to 0.6 of the four highest measured constants, those of Nb₂O₅, SrTa₂O₆, LaLuO₃ and a bismuth borate.", "electronic_dielectric_constant": 4.07, "static_dielectric_constant": 11.5, "mean_born_charges_e": {"N": -2.52, "O": -2.16, "Si": 3.34, "Zr": 4.6}}, "run_times": ["r²SCAN+rVV10 relaxation, perturbation theory with a field and Allen–Feldman sums in our DFT code, 6 runs (99 to 102 atoms): 380 to 474 s each on 16 vCPUs (AMD EPYC)."]}